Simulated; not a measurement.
{"material": "amorphous Zr₀.₆Y₀.₄O₁.₈ on GaN", "family": "amorphous insulators on GaN and silicon carbide", "design": {"channel": "GaN", "host": "Zr", "guest": "Y", "share": 0.4, "nitrogen": 0}, "what": "one cell of amorphous Zr₀.₆Y₀.₄O₁.₈", "formula": "Y14Zr21O63", "method": "Quenched from the melt with the learned potential PET-MAD, which also gave the vibrations, and relaxed with its cell in r²SCAN (our DFT code). The gap with vibrations is from one snapshot, so its difference from the gap at rest is noisy. A gap is at Γ. It passes over one filled level for every 20 anions, and up to as many empty ones that are spread over fewer than ten atoms. The optical permittivity is from r²SCAN in VASP.", "check_against_measurements": {"summary": "Barriers for holes were compared with 18 photoemission values from three groups, mostly of simple oxides on GaN. A change of insulator within one group's values was 0.63 eV off, against 1.03 eV for predicting no change, but among the metal oxides alone it was hardly better than predicting no change. Barriers for electrons failed the same check (1.6 eV off, no better than no change), and oxynitrides, the interface's own dipole and the other properties are unchecked.", "properties": {"barrier for holes": {"bar": "missed, with an error in a change of 0.63 eV, where 0.5 was allowed and predicting no change gives 1.03", "least_change_taken_as_resolved": "0.65 eV"}}, "failed": {"barrier for electrons": "an error in a change of 1.63 eV, against a bar of 0.50 and 1.60 for predicting no change"}}, "caveats": ["The hybrid's gaps of these glasses can miss those of real films by about 2 eV either way. Silica's is 9.9 eV against a measured 8.9 (Afanas'ev and Stesmans, 2000), and MgO's barriers on GaN are 2.3 eV for holes and 0.1 for electrons, against a measured 1.2 and 2.8 (Supardan and colleagues, 2019)."], "caution": "Some of these results are doubtful; see the notes after them.", "quench_ps": 13.8, "partly_crystallised": false, "density_g_cm3": 5.375, "optical_permittivity_zz": 4.353, "gap_ev": {"r2scan": 4.317, "hse06": 5.392, "dielectric_dependent_pbe0": 5.964, "dielectric_dependent_pbe0_with_vibrations": 5.659}, "cations": {"Y": {"anions_around": 7.286, "median_bond_angstrom": 2.349}, "Zr": {"anions_around": 6.286, "median_bond_angstrom": 2.127}}, "largest_force_left_ev_angstrom": 0.054, "structure_from_learned_potential": {"lattice_angstrom": [[10.866, 0.0, 0.0], [0.0, 10.866, 0.0], [0.0, 0.0, 10.866]], "sites_fractional": [["O", 0.5269, 0.887, 0.8371], ["Y", 0.6885, 0.6781, 0.4082], ["Zr", 0.9048, 0.1157, 0.0173], ["Y", 0.6181, 0.994, 0.0002], ["O", 0.5937, 0.8667, 0.3238], ["O", 0.3345, 0.1889, 0.7529], ["O", 0.2302, 0.245, 0.9893], ["Y", 0.1832, 0.0243, 0.0537], ["Y", 0.932, 0.8531, 0.8702], ["Zr", 0.439, 0.5996, 0.5858], ["O", 0.2617, 0.8322, 0.0989], ["O", 0.4274, 0.2542, 0.5328], ["Zr", 0.1487, 0.0643, 0.7353], ["Zr", 0.7105, 0.9833, 0.3972], ["O", 0.6525, 0.5825, 0.9668], ["O", 0.2029, 0.2262, 0.4597], ["O", 0.6845, 0.2259, 0.6209], ["O", 0.9863, 0.9754, 0.7128], ["Zr", 0.5167, 0.1633, 0.6627], ["O", 0.0676, 0.4333, 0.3114], ["Zr", 0.743, 0.5856, 0.7891], ["Y", 0.8437, 0.129, 0.7076], ["O", 0.7593, 0.9478, 0.5925], ["O", 0.327, 0.7103, 0.429], ["O", 0.8, 0.0465, 0.2462], ["Zr", 0.1678, 0.6462, 0.0799], ["O", 0.0959, 0.2411, 0.6878], ["O", 0.8284, 0.2981, 0.346], ["O", 0.2315, 0.9313, 0.845], ["Zr", 0.9338, 0.5565, 0.5817], ["O", 0.5105, 0.9895, 0.617], ["O", 0.406, 0.4483, 0.6926], ["Zr", 0.654, 0.7027, 0.1014], ["O", 0.4937, 0.3563, 0.9845], ["O", 0.8187, 0.5204, 0.4187], ["O", 0.3048, 0.7098, 0.6795], ["Y", 0.9764, 0.868, 0.5338], ["O", 0.0583, 0.9032, 0.3256], ["O", 0.3913, 0.0294, 0.9976], ["O", 0.7725, 0.6598, 0.6104], ["O", 0.359, 0.3371, 0.242], ["Zr", 0.3716, 0.8393, 0.9299], ["O", 0.1089, 0.4647, 0.549], ["O", 0.5897, 0.3563, 0.3104], ["O", 0.1972, 0.1262, 0.2256], ["Y", 0.4029, 0.8066, 0.2561], ["O", 0.0269, 0.6807, 0.192], ["O", 0.5731, 0.1656, 0.8521], ["Y", 0.173, 0.328, 0.1684], ["O", 0.0779, 0.7182, 0.9285], ["O", 0.7256, 0.1603, 0.0436], ["Zr", 0.1515, 0.0481, 0.3903], ["O", 0.5554, 0.6463, 0.74], ["O", 0.181, 0.9672, 0.5709], ["O", 0.7589, 0.7713, 0.8231], ["O", 0.3395, 0.976, 0.3725], ["O", 0.8339, 0.8324, 0.3871], ["O", 0.8032, 0.0164, 0.8746], ["Y", 0.356, 0.8744, 0.5503], ["O", 0.3176, 0.654, 0.9307], ["O", 0.5719, 0.5129, 0.4782], ["O", 0.9184, 0.5238, 0.7785], ["O", 0.5363, 0.1283, 0.1712], ["O", 0.6528, 0.4225, 0.7916], ["Zr", 0.1592, 0.642, 0.7781], ["Zr", 0.9157, 0.8316, 0.215], ["Zr", 0.2626, 0.3423, 0.613], ["Zr", 0.686, 0.3219, 0.9423], ["O", 0.5412, 0.7619, 0.5436], ["Y", 0.4239, 0.1701, 0.3345], ["Zr", 0.3983, 0.2033, 0.9369], ["O", 0.0296, 0.673, 0.457], ["Y", 0.0052, 0.2902, 0.4659], ["O", 0.1085, 0.477, 0.0368], ["Y", 0.886, 0.4777, 0.2261], ["O", 0.7668, 0.8485, 0.0746], ["Y", 0.053, 0.3432, 0.8813], ["O", 0.5085, 0.8193, 0.072], ["O", 0.2785, 0.5802, 0.2267], ["Zr", 0.6964, 0.2158, 0.2224], ["O", 0.9898, 0.9467, 0.0686], ["O", 0.1872, 0.4605, 0.7797], ["O", 0.8579, 0.2626, 0.8699], ["O", 0.7902, 0.6606, 0.2193], ["O", 0.867, 0.3699, 0.5864], ["O", 0.987, 0.2564, 0.0983], ["Zr", 0.4487, 0.4779, 0.3126], ["O", 0.6284, 0.1493, 0.4023], ["O", 0.745, 0.3809, 0.1106], ["O", 0.5373, 0.6326, 0.2445], ["Zr", 0.6346, 0.8357, 0.6911], ["Zr", 0.1709, 0.5774, 0.3947], ["Y", 0.4645, 0.519, 0.8711], ["O", 0.9802, 0.0898, 0.4776], ["O", 0.3264, 0.4783, 0.4664], ["O", 0.0218, 0.7233, 0.684], ["O", 0.0572, 0.1101, 0.8994], ["Zr", 0.7051, 0.3567, 0.4781]]}, "structure_after_r2scan": {"lattice_angstrom": [[10.692, -0.225, -0.11], [-0.225, 10.754, 0.335], [-0.11, 0.335, 11.217]], "sites_fractional": [["O", 0.5289, 0.8771, 0.8437], ["Y", 0.6865, 0.6915, 0.4138], ["Zr", 0.8799, 0.1316, 0.0487], ["Y", 0.6214, 0.9846, 0.981], ["O", 0.6003, 0.8848, 0.3264], ["O", 0.3056, 0.1774, 0.7133], ["O", 0.2725, 0.26, 0.0051], ["Y", 0.1747, 0.0325, 0.0859], ["Y", 0.9256, 0.8839, 0.8945], ["Zr", 0.4393, 0.5889, 0.5837], ["O", 0.2535, 0.8269, 0.0954], ["O", 0.4531, 0.26, 0.5248], ["Zr", 0.1483, 0.0548, 0.7293], ["Zr", 0.7317, 0.9997, 0.3883], ["O", 0.7119, 0.5791, 0.9679], ["O", 0.1988, 0.2115, 0.4723], ["O", 0.6778, 0.2056, 0.6316], ["O", 0.9606, 0.988, 0.7174], ["Zr", 0.4988, 0.1573, 0.6784], ["O", 0.0665, 0.4132, 0.3144], ["Zr", 0.7583, 0.605, 0.7795], ["Y", 0.8541, 0.1838, 0.7338], ["O", 0.7382, 0.9367, 0.5671], ["O", 0.3156, 0.7047, 0.429], ["O", 0.7953, 0.0789, 0.2169], ["Zr", 0.162, 0.6474, 0.0693], ["O", 0.0669, 0.2328, 0.6904], ["O", 0.8223, 0.2961, 0.3573], ["O", 0.2599, 0.9031, 0.7819], ["Zr", 0.9337, 0.5462, 0.5675], ["O", 0.4855, 0.9822, 0.6302], ["O", 0.4183, 0.4233, 0.6863], ["Zr", 0.6523, 0.6925, 0.097], ["O", 0.5205, 0.3883, 0.9797], ["O", 0.7977, 0.5138, 0.4334], ["O", 0.3089, 0.6652, 0.6852], ["Y", 0.9403, 0.8679, 0.5648], ["O", 0.0823, 0.9059, 0.2768], ["O", 0.3796, 0.0214, 0.0041], ["O", 0.7932, 0.6759, 0.5991], ["O", 0.367, 0.3415, 0.2533], ["Zr", 0.3601, 0.8488, 0.9299], ["O", 0.1045, 0.4541, 0.5462], ["O", 0.6037, 0.3837, 0.3034], ["O", 0.2181, 0.1362, 0.2458], ["Y", 0.4059, 0.8166, 0.2638], ["O", 0.0066, 0.6719, 0.1626], ["O", 0.5349, 0.1581, 0.8581], ["Y", 0.1834, 0.34, 0.1761], ["O", 0.0671, 0.7278, 0.9117], ["O", 0.6843, 0.1927, 0.038], ["Zr", 0.1409, 0.0338, 0.3881], ["O", 0.5647, 0.6374, 0.7408], ["O", 0.1481, 0.9555, 0.5634], ["O", 0.7691, 0.7965, 0.7979], ["O", 0.3312, 0.9651, 0.3906], ["O", 0.8468, 0.8446, 0.3769], ["O", 0.8027, 0.0457, 0.8979], ["Y", 0.3214, 0.8551, 0.5732], ["O", 0.3078, 0.6579, 0.9333], ["O", 0.5688, 0.5123, 0.4802], ["O", 0.9441, 0.5438, 0.7604], ["O", 0.5069, 0.1573, 0.1804], ["O", 0.7043, 0.4248, 0.7844], ["Zr", 0.1322, 0.6299, 0.7758], ["Zr", 0.921, 0.8239, 0.2113], ["Zr", 0.2584, 0.3338, 0.608], ["Zr", 0.713, 0.3744, 0.9555], ["O", 0.5297, 0.7598, 0.5415], ["Y", 0.4103, 0.1643, 0.3573], ["Zr", 0.4454, 0.2068, 0.0113], ["O", 0.0055, 0.6404, 0.4103], ["Y", 0.9977, 0.2734, 0.4664], ["O", 0.1215, 0.472, 0.0245], ["Y", 0.8866, 0.4973, 0.26], ["O", 0.7671, 0.8391, 0.0604], ["Y", 0.0975, 0.3105, 0.897], ["O", 0.5123, 0.8149, 0.0729], ["O", 0.2612, 0.5736, 0.2265], ["Zr", 0.685, 0.2408, 0.222], ["O", 0.972, 0.9604, 0.0746], ["O", 0.2064, 0.4514, 0.7872], ["O", 0.8834, 0.2795, 0.9054], ["O", 0.7749, 0.6693, 0.2329], ["O", 0.8631, 0.3531, 0.5869], ["O", 0.0402, 0.2129, 0.0892], ["Zr", 0.4502, 0.4832, 0.3233], ["O", 0.6287, 0.1545, 0.3935], ["O", 0.7932, 0.3814, 0.1259], ["O", 0.5293, 0.6447, 0.2507], ["Zr", 0.6157, 0.8414, 0.6831], ["Zr", 0.1709, 0.5706, 0.393], ["Y", 0.4114, 0.5109, 0.8523], ["O", 0.9582, 0.0679, 0.4424], ["O", 0.3245, 0.4695, 0.4688], ["O", 0.0604, 0.7098, 0.6276], ["O", 0.0988, 0.0776, 0.8981], ["Zr", 0.6885, 0.3418, 0.4829]]}, "notes_on_the_results": {"known_limit": "Against 12 measured cases on GaN and SiC, ten of this method's conduction edges were within about 0.8 eV, as often high as low. MgO's was about 3 eV too low, and that of an oxide of Al and Ti 1.5 eV too high. So a change in the barrier for electrons between insulators was no better than predicting none. "}, "run_times": ["r²SCAN and HSE06 on the channel's crystal in our DFT code (4 atoms): 11 s on 16 vCPUs (Intel Xeon).", "melt, quench and vibrations of the glass with PET-MAD, 6 runs (98 atoms): 1,517 to 1,562 s each on 4 vCPUs (AMD EPYC).", "r²SCAN relaxation of the glass in our DFT code, 6 runs (98 atoms): 111 to 409 s each on 16 vCPUs (AMD EPYC).", "levels of the glass in our DFT code, once with HSE06 and twice with dielectric-dependent PBE0, 6 runs (98 atoms): 197 to 481 s each on 16 vCPUs (AMD EPYC, Intel Xeon).", "melt and quench of the insulator on the channel with PET-MAD, 10 runs (275 atoms): 709 to 1,829 s each on 16 vCPUs (AMD EPYC, Intel Xeon).", "r²SCAN relaxation of the stack in our DFT code, 10 runs (365 atoms): 313 to 678 s each on 16 vCPUs (AMD EPYC, Intel Xeon)."]}